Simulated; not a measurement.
{"series": "elimination from an adsorbed fragment, as the face changes (reaction: SiCl₃* + H* → SiCl₂* + HCl(g); crystal: Si; cover of the other sites: H)", "what_changes": "the face", "about": "These values are gathered from the members' own records, and the series may have further members that aren't given here. A pair of members is compared in the methods that have both. The methods disagree on it if two put it in opposite orders, each by more than any stated margin, and it's otherwise too close to tell if one is within that margin. Signs are counted likewise. A percentage is null where the mean size is within the margin. Agreement between methods doesn't show that they're right.", "quantities": [{"quantity": "the reaction energy, in eV", "methods_and_checks": [{"for": ["(001)-2×1 with rebonded SB steps, at two neighbouring rebonded atoms at a step's foot (Si–SiCl₃ and Si–H)", "(001)-2×1 with unrebonded SB steps, at two neighbouring atoms of a step's edge (Si–SiCl₃ and Si–H)"], "about": "Plane-wave PAW DFT on slabs in the DFT code, with no zero-point terms. A learned potential proposed the structures, r²SCAN+rVV10 converged them, and any other method is a single point on those. This sort of step hasn't been checked against measurements. Where 17 of our saddles' energies from the gas were set against experiments, mostly for small molecules on silicon and metals, r²SCAN+rVV10 was off by 0.38 eV on average (70% of their mean size), and too low in 16. On the same structures the error was 0.30 eV (55%) in rev-vdW-DF2, 0.28 eV (51%) in RPBE. RPBE has no dispersion term, so can put a state that dispersion binds, as it does a large adsorbed molecule, far too high. The methods' agreement is therefore also counted without it."}, {"for": ["(001)-2×1, at the two atoms of one dimer (Si–SiCl₃ and Si–H)"], "about": "Plane-wave PAW DFT on slabs in the DFT code, with no zero-point terms. A learned potential proposed the structures, r²SCAN+rVV10 converged them, and any other method is a single point on those. This sort of step hasn't been checked against measurements. Where 17 of our saddles' energies from the gas were set against experiments, mostly for small molecules on silicon and metals, r²SCAN+rVV10 was off by 0.38 eV on average (70% of their mean size), and too low in 16. On the same structures the error was 0.30 eV (55%) in rev-vdW-DF2, 0.28 eV (51%) in RPBE. RPBE has no dispersion term, so can put a state that dispersion binds, as it does a large adsorbed molecule, far too high. The methods' agreement is therefore also counted without it. A value “on a cluster” is a hybrid's on the slab, corrected to the named method on a cluster that is cut from it, and so isn't independent of that hybrid's."}], "members": [{"member": "(001)-2×1 with rebonded SB steps, at two neighbouring rebonded atoms at a step's foot (Si–SiCl₃ and Si–H)", "r²SCAN+rVV10": 2.07, "HSE06-D3(BJ)": 2.03, "rev-vdW-DF2": 1.88, "RPBE": 1.55, "ωB97M-V": 2.23}, {"member": "(001)-2×1 with unrebonded SB steps, at two neighbouring atoms of a step's edge (Si–SiCl₃ and Si–H)", "note": "Its own record lists a doubt.", "r²SCAN+rVV10": 2.34, "HSE06-D3(BJ)": 2.31, "rev-vdW-DF2": 2.15, "RPBE": 1.73}, {"member": "(001)-2×1, at the two atoms of one dimer (Si–SiCl₃ and Si–H)", "r²SCAN+rVV10": 2.35, "CCSD(T) on a cluster": 2.48, "HSE06-D3(BJ)": 2.39, "rev-vdW-DF2": 2.23, "RPBE": 1.79, "ωB97M-V": 2.56}], "agreement": {"margin": 0.03, "all methods but RPBE and CCSD(T) on a cluster": {"on_each_member's_sign": {"agree": 3, "disagree": 0}, "on_each_pair's_order": {"agree": 2, "disagree": 0, "too_close_to_tell": 1}}, "all methods": {"on_each_member's_sign": {"agree": 3, "disagree": 0}, "on_each_pair's_order": {"agree": 2, "disagree": 0, "too_close_to_tell": 1}}, "HSE06-D3(BJ) against r²SCAN+rVV10": {"on_each_member's_sign": {"agree": 3, "disagree": 0}, "on_each_pair's_order": {"agree": 2, "disagree": 0, "too_close_to_tell": 1}, "mean_difference": -0.01, "mean_absolute_difference_as_percent_of_the_mean_size": 1.6, "mean_absolute_difference_in_changes_between_members_as_percent_of_their_mean_size": 28.6}, "rev-vdW-DF2 against r²SCAN+rVV10": {"on_each_member's_sign": {"agree": 3, "disagree": 0}, "on_each_pair's_order": {"agree": 2, "disagree": 0, "too_close_to_tell": 1}, "mean_difference": -0.167, "mean_absolute_difference_as_percent_of_the_mean_size": 7.4, "mean_absolute_difference_in_changes_between_members_as_percent_of_their_mean_size": 25.0}, "ωB97M-V against r²SCAN+rVV10": {"on_each_member's_sign": {"agree": 2, "disagree": 0}, "on_each_pair's_order": {"agree": 1, "disagree": 0}, "mean_difference": 0.185, "mean_absolute_difference_as_percent_of_the_mean_size": 8.4, "mean_absolute_difference_in_changes_between_members_as_percent_of_their_mean_size": 17.9}, "RPBE against r²SCAN+rVV10": {"on_each_member's_sign": {"agree": 3, "disagree": 0}, "on_each_pair's_order": {"agree": 2, "disagree": 0, "too_close_to_tell": 1}, "mean_difference": -0.563, "mean_absolute_difference_as_percent_of_the_mean_size": 25.0, "mean_absolute_difference_in_changes_between_members_as_percent_of_their_mean_size": 32.1}}}]}